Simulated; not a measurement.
{"formula": "LiRh3Sn5", "space_group": "Pbcm", "property": "orbital make-up of the electronic states", "method": {"name": "r²SCAN, with Löwdin's projections of the states", "program": "our DFT code", "known_error": "In our tests on 61 crystals, our DFT code and VASP agreed within 0.05 eV on a centre and 1 point on a share nine times in ten, but another choice of orbitals often changes a share by 10 to 60% of itself, and typically moves a centre by 0.1 eV, or by 0.3 for an early metal's d and 0.7 for a metal's p."}, "notes": ["Our DFT code projects the states on free atoms' orbitals, made orthogonal by Löwdin's method, and our own script averages over energy, so counts and shares are approximate.", "A shell's centre is the mean energy of the middle 80% of its filled states, over all its element's atoms, and its marks are the means around their 10% and 90% points. Its count includes its share of the bonds, so a formally empty shell has one too.", "Energies are from the Fermi level, and states are counted down to −12 eV, or −17 for Sn 5s and Sn 5p. A shell may have gaps between its marks, so its centre is a mean and needn't be a level. Weight in a distant band can pull a mark far out, and the centre too.", "Densities of states are of both spins, and are converged to about 5%, except beside narrow peaks and in dips. Those at the Fermi level are averaged over about 0.1 eV, so beside a steep edge they take in its tail.", "The rest of the states lies in shells that aren't named, such as most elements' outer s, or in no orbital, as between the atoms. Most metals' empty p shells aren't projected on, so their neighbours' counts and shares take in part of that weight.", "These states are calculated without spin–orbit coupling, which would split Sn 5p."], "values": {"filled_shells": {"Rh 4d": {"electrons_per_atom": 8.5, "centre_eV": -2.75, "lower_mark_eV": -4.8, "upper_mark_eV": -1.2}, "Sn 5s": {"electrons_per_atom": 1.4, "centre_eV": -7.55, "lower_mark_eV": -10.1, "upper_mark_eV": -2.8}, "Sn 5p": {"electrons_per_atom": 2.5, "centre_eV": -3.48, "lower_mark_eV": -7.7, "upper_mark_eV": -0.9}}, "states_at_the_fermi_level_per_eV_per_atom": 0.28, "mean_states_per_eV_per_atom_in_ranges_from_the_fermi_level": {"−1.5 to 0 eV": 0.53, "−0.3 to 0 eV": 0.29, "0 to 0.3 eV": 0.26, "0 to 1.5 eV": 0.36}, "shares_at_the_fermi_level_percent": {"Sn 5p": 48, "Rh 4d": 39, "Sn 5s": 8, "the rest": 6}, "states_at_the_fermi_level_per_eV_per_atom_of_its_element": {"Rh 4d": 0.33, "Sn 5s": 0.038, "Sn 5p": 0.24}}, "structure": {"cell": {"a": 5.434, "b": 9.791, "c": 12.862}, "sites": [["Li", "4d", 0.0931, 0.1105, 0.25], ["Rh", "4d", 0.4048, 0.6972, 0.25], ["Rh", "8e", 0.1473, 0.5523, 0.0778], ["Sn", "4d", 0.341, 0.4264, 0.25], ["Sn", "8e", 0.1255, 0.6738, 0.6122], ["Sn", "8e", 0.3673, 0.1267, 0.0634]], "relaxed_in": "r²SCAN", "starting_structure": "a calculated one from the Materials Project"}, "ground_state": {"method": "r²SCAN", "program": "our DFT code", "energy_above_hull_meV_per_atom": 0, "magnetic_order": "none"}, "notes_on_the_results": {"notes": ["Within 1.5 eV of the Fermi level the density of states, per eV and atom and averaged over about 0.1 eV, is highest (1.02) at the lower end of that range. Within 1.5 eV of the Fermi level it is lowest (0.26) at +0.25 eV."]}, "run_times": {"this_property": ["Our DFT code, r²SCAN single point with density of states (36 atoms, 84 k-points, 420-point k-mesh for the density of states): 3.8 min on 16 vCPUs (Intel Xeon)."]}}